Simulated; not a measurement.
{"formula": "Mg2IrPt9", "space_group": "P4/mmm", "property": "orbital make-up of the electronic states", "method": {"name": "r²SCAN, with Löwdin's projections of the states", "program": "our DFT code", "known_error": "In our tests on 61 crystals, our DFT code and VASP agreed within 0.05 eV on a centre and 1 point on a share nine times in ten, but another choice of orbitals often changes a share by 10 to 60% of itself, and typically moves a centre by 0.1 eV, or by 0.3 for an early metal's d and 0.7 for a metal's p."}, "notes": ["Our DFT code projects the states on free atoms' orbitals, made orthogonal by Löwdin's method, and our own script averages over energy, so counts and shares are approximate.", "A shell's centre is the mean energy of the middle 80% of its filled states, over all its element's atoms, and its marks are the means around their 10% and 90% points. Its count includes its share of the bonds, so a formally empty shell has one too.", "Energies are from the Fermi level, and states are counted down to −12 eV. A shell may have gaps between its marks, so its centre is a mean and needn't be a level. Weight in a distant band can pull a mark far out, and the centre too.", "Densities of states are of both spins, and are converged to about 5%, except beside narrow peaks and in dips. Those at the Fermi level are averaged over about 0.1 eV, so beside a steep edge they take in its tail.", "The rest of the states lies in shells that aren't named, such as most elements' outer s, or in no orbital, as between the atoms. Most metals' empty p shells aren't projected on, so their neighbours' counts and shares take in part of that weight.", "These states are calculated without spin–orbit coupling, which would split Ir 5d and Pt 5d.", "The remaining notes are on the crystal's structure and ground state.", "The magnetic orders were compared without spin–orbit coupling, which is strong on Ir, and can change which is lowest.", "r²SCAN can give a metal moments that are too large, or that the real one lacks, and can choose the wrong order."], "caution": "The crystal's structure or ground state is in some doubt; see the notes after the results.", "values": {"filled_shells": {"Ir 5d": {"electrons_per_atom": 7.9, "centre_eV": -3.18, "lower_mark_eV": -6.3, "upper_mark_eV": -0.5}, "Pt 5d": {"electrons_per_atom": 9.0, "centre_eV": -3.49, "lower_mark_eV": -6.0, "upper_mark_eV": -1.0}}, "states_at_the_fermi_level_per_eV_per_atom": 0.83, "mean_states_per_eV_per_atom_in_ranges_from_the_fermi_level": {"−1.5 to 0 eV": 0.93, "−0.3 to 0 eV": 0.88, "0 to 0.3 eV": 0.82, "0 to 1.5 eV": 0.48}, "shares_at_the_fermi_level_percent": {"Pt 5d": 80, "Ir 5d": 12, "the rest": 7}, "states_at_the_fermi_level_per_eV_per_atom_of_its_element": {"Ir 5d": 1.24, "Pt 5d": 0.89}}, "structure": {"cell": {"a": 3.916, "c": 11.835}, "sites": [["Mg", "2g", 0, 0, 0.3358], ["Ir", "1a", 0, 0, 0], ["Pt", "1c", 0.5, 0.5, 0], ["Pt", "2e", 0, 0.5, 0.5], ["Pt", "2h", 0.5, 0.5, 0.334], ["Pt", "4i", 0, 0.5, 0.166]], "relaxed_in": "r²SCAN", "starting_structure": "a calculated one from the Alexandria database"}, "ground_state": {"method": "r²SCAN", "program": "our DFT code", "energy_above_hull_meV_per_atom": 46, "magnetic_order": "ferromagnetic", "kind_of_order_is_decided_in_this_method": false}, "notes_on_the_results": {"notes": ["Within 1.5 eV of the Fermi level the density of states, per eV and atom and averaged over about 0.1 eV, is highest (1.28) at the lower end of that range. Within 1.5 eV of the Fermi level it is lowest (0.19) at the upper end of that range.", "The remaining notes are on the crystal's structure and ground state.", "The magnetic order is undecided, since the lowest states are too close to rank with confidence."]}, "run_times": {"this_property": ["Our DFT code, r²SCAN single point with density of states (12 atoms, 243 k-points, 1,734-point k-mesh for the density of states, spin-polarised): 47 s on 16 vCPUs (AMD EPYC)."]}}